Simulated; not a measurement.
{"formula": "Sr3Mg2Cu2Sb4", "space_group": "P-3m1", "property": "surface energy and band edges", "of": {"face": "(0 0 0 1)", "termination": "Mg, with Sb at 0.94 Å beneath it as cut"}, "method": {"name": "r²SCAN+rVV10 on a slab, with HSE06 for the band edges that are marked so", "program": "dft", "known_error": "In our tests on ten faces, ionisation energies were on average 0.4 eV off in HSE06 and 0.8 in r²SCAN, and up to 1.1 and 1.7 too low (MgO), and seven faces' affinities 0.3 and 0.4 eV off on average, and up to 0.9 and 1.2; the surface energy is untested."}, "notes": ["The cut breaks 11.0 Mg–Sb (2.91 Å) bonds per nm², besides 16.5 Mg–Mg (3.30 Å) contacts, for the two new faces together.", "The slab is bare and stoichiometric. A learned potential (PET-OMat) chose its cut and starting positions, from which r²SCAN+rVV10 relaxed it, with its middle held. A reconstruction may have been missed.", "The remaining notes are on the crystal's structure and ground state.", "With spin–orbit coupling a gap in r²SCAN+rVV10 is usually too narrow, so it needn't be nearer the real one than the gap without."], "caution": "The crystal's structure or ground state is in some doubt; see the notes after the results.", "values": {"surface_energy_J_per_m2": 0.69, "ionisation_energy_eV": 3.07, "electron_affinity_eV": 2.61, "ionisation_energy_hse06_eV": 3.2, "electron_affinity_hse06_eV": 2.44, "gap_at_face_eV": 0.46, "tensile_surface_stress_averaged_over_directions_N_per_m": 0.2, "outer_atoms_move_out_from_slab_middle_A": {"Mg": -0.2}}, "structure": {"cell": {"a": 4.58, "c": 16.632}, "sites": [["Sr", "1a", 0, 0, 0], ["Sr", "2c", 0, 0, 0.2612], ["Mg", "2d", "1/3", "2/3", 0.4408], ["Cu", "2d", "1/3", "2/3", 0.8687], ["Sb", "2d", "1/3", "2/3", 0.1305], ["Sb", "2d", "1/3", "2/3", 0.6158]], "relaxed_in": "r²SCAN+rVV10", "starting_structure": "a calculated one from the Alexandria database", "slab": {"atoms": 22, "thickness_A": 33.3, "surface_cell": {"a": 4.58, "b": 4.58, "gamma": 120.0}}}, "ground_state": {"method": "r²SCAN+rVV10", "program": "dft", "energy_above_hull_meV_per_atom": 11, "magnetic_order": "none"}, "notes_on_the_results": {"notes": ["The values leave out spin–orbit coupling, which takes the crystal's gap from 0.46 to 0.33 eV, and can move both band edges.", "The remaining notes are on the crystal's structure and ground state.", "In r²SCAN+rVV10, a gap as narrow as this crystal's is often half the real one, or less."]}, "run_times": {"this_property": ["The learned potential PET-OMat, first guess at the structure, which DFT may not use (11 atoms): 12 s on 4 vCPUs (AMD EPYC).", "The learned potential PET-OMat, screening and relaxations of candidate slabs, 4 runs (at most 128 atoms): from 32 s (1 face) to 5.2 min (13 faces) on 16 vCPUs (AMD EPYC), summing to 7.7 min.", "r²SCAN+rVV10 relaxation in a fixed cell (11 atoms, 25 k-points, cell with vacuum, 4 steps): 13 s on 4 vCPUs (AMD EPYC).", "r²SCAN+rVV10 relaxation in a fixed cell, 5 runs (cell with vacuum): from 13 s (22 atoms, 25 k-points, 2 steps) to 3.9 min (110 atoms, 6 k-points, 7 steps) on 16 vCPUs (AMD EPYC), summing to 7.4 min.", "r²SCAN+rVV10 single point, 5 runs (11 atoms): from 10 s (16 k-points, cell with vacuum) to 25 s (126 k-points) on 4 vCPUs (AMD EPYC), summing to 83 s.", "r²SCAN+rVV10 single point, 11 runs: from 10 s (22 atoms, 49 k-points, cell with vacuum) to 3.3 min (55 atoms, 48 k-points, cell with vacuum) on 16 vCPUs (AMD EPYC), summing to 12 min.", "r²SCAN+rVV10 single point with band energies, 3 runs (cell with vacuum): from 15 s (22 atoms, 49 k-points, bands at 12 k-points) to 6.7 min (110 atoms, 8 k-points, bands at 14 k-points) on 16 vCPUs (AMD EPYC), summing to 9.2 min.", "r²SCAN+rVV10 single point with band energies, 2 runs (11 atoms, bands at 1 k-point): 10 s (72 k-points) and 10 s (98 k-points) on 4 vCPUs (AMD EPYC).", "HSE06 single point (11 atoms, 72 k-points): 26 s on 16 vCPUs (AMD EPYC).", "HSE06 single point, 3 runs (cell with vacuum): from 14 s (11 atoms, 16 k-points) to 2.6 min (66 atoms, 2 k-points) on 16 vCPUs (AMD EPYC), summing to 4.8 min.", "Together these used 11 vCPU-hours.", "These runs were for 4 cuts of its faces together."]}}